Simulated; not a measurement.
{"formula": "CaAl2Si2O7(OH)2·H2O", "space_group": "Cmcm", "property": "electric field gradients and quadrupole couplings", "method": {"name": "r²SCAN", "program": "dft", "known_error": "In our tests on 74 crystals, 83 quadrupole couplings of various elements lay typically 10% from the measured ones, and within 25% four times in five, though small ones can be far off."}, "notes": ["The gradients are for atoms at rest. Vzz is the tensor's principal value of largest size. A coupling is the size of eQVzz/h, for the isotope's tabulated quadrupole moment Q (Stone, IAEA, INDC(NDS)-0833, 2021). A site's number counts its element's sites in the structure's order.", "Our tests had no ²H. Where water or a CH₃, NH₃ or NH₄ group turns, a measured coupling is an average, and can be far smaller.", "The remaining notes are on the crystal's structure and ground state.", "The gap in r²SCAN is typically 20 to 30% too narrow, by our tests."], "caution": "Some of these results are doubtful; see the notes after them.", "structure": {"cell": {"a": 5.823, "b": 8.824, "c": 13.136}, "sites": [["Ca", "4c", 0, 0.1656, 0.25], ["Al", "8d", 0.25, 0.25, 0], ["H", "8f", 0, 0.0348, 0.5644], ["H", "8f", 0, 0.1645, 0.6882], ["Si", "8f", 0, 0.4826, 0.6327], ["O", "4c", 0, 0.4502, 0.25], ["O", "4c", 0, 0.8962, 0.25], ["O", "8f", 0, 0.1427, 0.552], ["O", "8f", 0, 0.3602, 0.0652], ["O", "16h", 0.2293, 0.3819, 0.6153]], "relaxed_in": "r²SCAN", "starting_structure": "a measured one from the Crystallography Open Database"}, "values": {"sites": {"Ca": {"Vzz_1e21_V_per_m2": -1.41, "asymmetry": 0.01, "isotope": "43Ca", "quadrupole_coupling_size_MHz": 1.39, "highest_NQR_line_MHz": 0.298}, "Al": {"Vzz_1e21_V_per_m2": 1.68, "asymmetry": 0.39, "Vzz_axis": "at 88° to its shortest bond (to O)", "isotope": "27Al", "quadrupole_coupling_size_MHz": 5.97, "highest_NQR_line_MHz": 1.74}, "H1": {"Vzz_1e21_V_per_m2": 4.03, "asymmetry": 0.01, "isotope": "2H", "quadrupole_coupling_size_MHz": 0.279, "highest_NQR_line_MHz": 0.21}, "H2": {"Vzz_1e21_V_per_m2": 3.7, "asymmetry": 0.11, "isotope": "2H", "quadrupole_coupling_size_MHz": 0.256, "highest_NQR_line_MHz": 0.199}, "Si": {"Vzz_1e21_V_per_m2": 2.51, "asymmetry": 0.29}, "O1": {"Vzz_1e21_V_per_m2": 7.7, "asymmetry": 0.64, "isotope": "17O", "quadrupole_coupling_size_MHz": 4.77, "highest_NQR_line_MHz": 1.34}, "O2": {"Vzz_1e21_V_per_m2": -14.1, "asymmetry": 0.79, "isotope": "17O", "quadrupole_coupling_size_MHz": 8.71, "highest_NQR_line_MHz": 2.39}, "O3": {"Vzz_1e21_V_per_m2": 11.6, "asymmetry": 0.6, "isotope": "17O", "quadrupole_coupling_size_MHz": 7.15, "highest_NQR_line_MHz": 2.02}, "O4": {"Vzz_1e21_V_per_m2": -5.73, "asymmetry": 0.93, "isotope": "17O", "quadrupole_coupling_size_MHz": 3.54, "highest_NQR_line_MHz": 0.948}, "O5": {"Vzz_1e21_V_per_m2": 5.28, "asymmetry": 0.68, "isotope": "17O", "quadrupole_coupling_size_MHz": 3.27, "highest_NQR_line_MHz": 0.911}}}, "ground_state": {"method": "r²SCAN", "program": "dft", "energy_above_hull_meV_per_atom": 0, "magnetic_order": "none"}, "notes_on_the_results": {"notes": ["By Löwdin's projections, Al's p orbital along the axis of Vzz holds 0.40 electrons, and the two across it 0.42 each on average. These counts move charge from anions to cations, so they compare only between sites with like neighbours, and to about 0.03 electron. In our tests an imbalance of under 0.2 electron followed the gradient poorly.", "Where the asymmetry is near 1, Vzz's sign and axis say little."]}, "run_times": {"this_property": ["r²SCAN single point with electric field gradients (38 atoms, 147 k-points): 8 s on 16 vCPUs (AMD EPYC).", "r²SCAN single point (38 atoms, 147 k-points): 13 s on 16 vCPUs (AMD EPYC).", "Together these used 5.6 vCPU-minutes."]}}